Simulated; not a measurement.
{"formula": "CsRb2CuO2", "space_group": "Pnnm", "property": "spin–orbit splittings at the band edges", "method": {"name": "r²SCAN with spin–orbit coupling", "program": "dft", "known_error": "In our tests on 11 semiconductors with no atom heavier than tellurium, r²SCAN's split-off energies were typically 5% under the measured ones (in Carrier and Wei, arXiv:cond-mat/0403409), while its gaps are usually too narrow, and its spin splittings have had only one test against measurement (Sakano et al., arXiv:1205.3005)."}, "notes": ["The bands, and so the gap, were made self-consistent with spin–orbit coupling, with no atom moved.", "The crystal has an inversion, which with time reversal keeps every level twofold, so no band's spins are split.", "Coordinates of k are in the reciprocal axes of the conventional cell.", "The remaining notes are on the crystal's structure and ground state.", "r²SCAN binds monovalent Cu in oxides too weakly against divalent Cu and the metal, by about 0.1 eV for each Cu atom in our test against measurement. So it makes Cu₂O unstable against CuO and Cu, though the real one is stable.", "r²SCAN+rVV10 puts Cu's and Ag's filled d levels too high, so such a compound's gap is typically 0.8 to 1.5 eV too narrow, and can close."], "caution": "The crystal's structure or ground state is in some doubt; see the notes after the results.", "values": {"r²SCAN_gap_without_the_coupling_eV": 1.91, "r²SCAN_gap_with_the_coupling_eV": 1.88, "valence_top_at": "zone-boundary point k = (0, 0.5, 0.5)", "conduction_bottom_at": "Γ", "valence_spin_splitting_meV": 0, "valence_spin_splitting_coefficient_α_eV_Å": 0, "conduction_spin_splitting_meV": 0, "conduction_spin_splitting_coefficient_α_eV_Å": 0}, "structure": {"cell": {"a": 5.214, "b": 11.64, "c": 4.735}, "sites": [["Cs", "2a", 0, 0, 0], ["Rb", "4g", 0.3688, 0.2565, 0], ["Cu", "2c", 0, 0.5, 0], ["O", "4g", 0.1701, 0.6335, 0]], "relaxed_in": "r²SCAN+rVV10", "starting_structure": "a calculated one from the Alexandria database"}, "ground_state": {"method": "r²SCAN+rVV10", "program": "dft", "energy_above_hull_meV_per_atom": 15, "magnetic_order": "none"}, "notes_on_the_results": {"notes": ["Without the coupling, neither edge is a threefold level that lies clear of the other bands, so no split-off energy is given.", "The remaining notes are on the crystal's structure and ground state.", "The crystal's relaxation moved far from the starting structure."]}, "run_times": {"this_property": ["r²SCAN single point, 2 runs (12 atoms): 7 s (32 k-points) and 18 s (144 k-points) on 4 vCPUs (Intel Xeon).", "r²SCAN single point with band energies (12 atoms, 32 k-points, bands at 67 k-points): 9 s on 16 vCPUs (Intel Xeon).", "r²SCAN single point with band energies (12 atoms, 32 k-points, bands at 23 k-points): 14 s on 4 vCPUs (Intel Xeon).", "r²SCAN+SOC single point with band energies (12 atoms, 32 k-points, with a search for the band edges over many further k-points): 17 s on 16 vCPUs (Intel Xeon).", "Together these used 9.5 vCPU-minutes."]}}